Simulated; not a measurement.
{"formula": "KNaZrSe3", "space_group": "C2/c", "property": "orbital make-up of the electronic states", "method": {"name": "r²SCAN+rVV10, with Löwdin's projections of the states", "program": "our DFT code", "known_error": "In our tests on 61 crystals, our DFT code and VASP agreed within 0.05 eV on a centre and 1 point on a share nine times in ten, but another choice of orbitals often changes a share by 10 to 60% of itself, and typically moves a centre by 0.1 eV, or by 0.3 for an early metal's d and 0.7 for a metal's p."}, "notes": ["Our DFT code projects the states on free atoms' orbitals, made orthogonal by Löwdin's method, and our own script averages over energy, so counts and shares are approximate.", "A shell's centre is the mean energy of the middle 80% of its filled states, over all its element's atoms, and its marks are the means around their 10% and 90% points. Its count includes its share of the bonds, so a formally empty shell has one too.", "Energies are from the valence-band top, and states are counted down to −17 eV. A shell may have gaps between its marks, so its centre is a mean and needn't be a level. Weight in a distant band can pull a mark far out, and the centre too.", "The shares of the highest filled and the lowest empty state are means over any states that are degenerate with them. Those within 0.3 eV can differ, since a flatter band nearby can outweigh that state.", "The rest of the states lies in shells that aren't named, such as most elements' outer s, or in no orbital, as between the atoms. Most metals' empty p shells aren't projected on, so their neighbours' counts and shares take in part of that weight.", "These states are calculated without spin–orbit coupling, which would split Se 4p.", "The remaining notes are on the crystal's structure and ground state.", "The gap in r²SCAN+rVV10 is typically 20 to 30% too narrow, by our tests."], "values": {"filled_shells": {"K 3p": {"electrons_per_atom": 6.0, "centre_eV": -13.44, "lower_mark_eV": -13.5, "upper_mark_eV": -13.4}, "Zr 4d": {"electrons_per_atom": 2.7, "centre_eV": null, "lower_mark_eV": null, "upper_mark_eV": -1.1}, "Se 4p": {"electrons_per_atom": 4.9, "centre_eV": -1.8, "lower_mark_eV": -3.2, "upper_mark_eV": -0.5}}, "shares_within_0.3_eV_of_the_valence_band_top_percent": {"Se 4p": 95, "Zr 4d": 2, "the rest": 3}, "shares_within_0.3_eV_of_the_conduction_band_bottom_percent": {"Zr 4d": 76, "Se 4p": 15, "the rest": 9}, "shares_of_the_highest_filled_state_percent": {"Se 4p": 98, "the rest": 1}, "shares_of_the_lowest_empty_state_percent": {"Zr 4d": 75, "Se 4p": 14, "the rest": 11}}, "structure": {"cell": {"a": 7.192, "b": 14.311, "c": 7.015, "beta": 104}, "sites": [["K", "4e", 0, 0.2512, 0.25], ["Na", "4e", 0, 0.5772, 0.25], ["Zr", "4e", 0, 0.9459, 0.25], ["Se", "4e", 0, 0.7717, 0.25], ["Se", "8f", 0.2373, 0.0487, 0.5033]], "relaxed_in": "r²SCAN+rVV10", "starting_structure": "a calculated one from the Alexandria database"}, "ground_state": {"method": "r²SCAN+rVV10", "program": "our DFT code", "energy_above_hull_meV_per_atom": 59, "magnetic_order": "none"}, "notes_on_the_results": {"notes": ["Part of Zr 4d lies far down, among the s bands, which pull its lower mark down to −8.0 eV, and can pull its centre too, which comes out at −2.47 eV, so neither is given as a value.", "The highest energy at which K 3p holds most of the states is −13.36 eV, and the next band begins 0.65 eV above that."]}, "run_times": {"this_property": ["Our DFT code, r²SCAN+rVV10 single point with density of states (12 atoms, 4×4×4 k-mesh, 648-point k-mesh for the density of states): 57 s on 16 vCPUs (Intel Xeon)."]}}